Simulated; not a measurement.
{"title": "HF breaking the last Si–Ge back bond of (*Ge)SiF₃, with H₂O as the proton's relay, on Ge(111), with one H on each top Ge atom", "sort": "cleavage of the last back bond", "process": "chemical etching, by neutral molecules or atoms in a vacuum, with no ions, light or solvent", "equation": "(*Ge)SiF₃ + HF(g) + H₂O(g) → *GeH + H₂O(g) + SiF₄(g)", "notation": "A star marks an atom that is bound to the rest of the solid, a dot a dangling bond, and (g) one molecule or atom in the gas.", "surface": "Ge(111), with one H on each top Ge atom. In place of one H, a further Si atom with F, F and F was bound to the surface.", "molecules": ["HF, hydrogen fluoride", "H₂O, water"], "series": [{"series": "A molecule breaks one of a surface atom's bonds (the etchant: HF; the surface: Ge(111), with one H on each top Ge atom; the site: 1; the bond: to *Ge (a back bond); the atom's end groups: F₃; the atom's bonds to the solid: 1; the added atom: Si)", "what_changes": "the proton's relay", "here": "H₂O"}, {"series": "A molecule breaks one of a surface atom's bonds (the etchant: HF; the proton's relay: H₂O; the surface: Ge(111), with one H on each top Ge atom; the site: 1; the bond: to *Ge (a back bond); the atom's bonds to the solid: 1; the added atom: Si)", "what_changes": "the atom's end groups", "here": "F₃"}], "method": {"slab": "The slab was cut from the bulk crystal, with 3 bilayers and an H-capped back. The lowest bilayer and its H are held. For this record DFT relaxed all but the 27 held atoms of the slab's 75 (Ge₅₄SiH₁₇F₃), in a periodic cell of 12.00 by 12.00 Å at 120° (1.25 nm²) that is 27.5 Å high. The cell's sides and the held atoms' places were set beforehand, with our DFT code, another plane-wave PAW code.", "dft": "Plane-wave PAW DFT in VASP 6.6.1, with a cutoff of 500 eV, a 2×2 mesh of k-points shifted from Γ by 0.5 and 0.5 of a step, Gaussian smearing of 0.01 eV and a dipole correction. Each gas is one molecule in a box, at the same cutoff. The PAW datasets are VASP's F_GW_new, Ge_GW, Ge_d, H_GW, O_GW_new and Si, whose projectors are applied in real space on slabs. Of an element's two, the one with the d shell as valence is for its atoms in the bonds that the search named, those that leave, those bound to N, O or F before the step, and a gas's. Structures were converged on r²SCAN+rVV10's own forces, to 0.045 eV/Å unless a doubt says otherwise, by our optimiser, in which a learned potential only chooses the next point. Each energy is then a single point from a fresh start, with its total moment held at a whole number. Where a closed shell on a slab had orbitals that polarise easily, or a narrow gap, a start with opposed moments was tried too, and a triplet if that won, if the gap was narrow or, in r²SCAN+rVV10, if one atom had filled and empty levels close together. A molecule with a small gap was tried at other total moments. Other methods began from r²SCAN+rVV10's moments, and on a slab kept an open shell's total. The lowest state is given, and that search can miss a lower one. The values in HSE06-D3(BJ), rev-vdW-DF2 and RPBE are such single points on r²SCAN+rVV10's structures, and not those methods' own minima or saddles. RPBE has no dispersion term, so can put a state that dispersion binds, as it does a large adsorbed molecule, far too high. Short launches in RPBE start each run, seed its spins, and print the charges of r²SCAN+rVV10's orbitals, which they then hold still. Their energies and forces, of which VASP can warn, aren't used. HSE06's exact exchange is on VASP's coarser grid (PRECFOCK = Fast), which by an estimate puts about 1% of such cases off by 0.02 to 0.05 eV, or over 10% of a small value.", "search": "Paths were searched with the potential PET-MAD (PET-MAD-S 1.6, learned from r²SCAN without spin), with D3(BJ) added. From 1 choice of reacting atoms it relaxed 154 poses with the bonds half made, tried to climb from 4 of them to saddles, and drove the bonds from 16 other starts, and found 3 paths, repeats included. 3 of the lowest paths were then tried in DFT. The record gives one that runs downhill from the gas if there is one, and otherwise the lowest, preferring those without side reactions. Each saddle has a negative curvature in DFT, and was followed down on both sides. A lower path, or another reaction altogether, may exist. Any barrier between the gas and the path's start wasn't searched for in DFT. Beside those counts, a second search from 24 new starts, with another learned potential, offered DFT one further path. The lowest product was also sought by a second search, from new starts.", "clusters": "A value “on a cluster” is the slab's in HSE06-D3(BJ), plus the named method's less HSE06-D3(BJ)'s on H12F4Ge4OSi, which is cut from each structure around the reacting atoms, with H on its 9 cut bonds. A gas is its own cluster. Those runs are PySCF's, all-electron and scalar-relativistic (X2C), with density fitting and no counterpoise correction. The functionals are in x2c-TZVPPall with added diffuse functions, and the VV10 and rVV10 terms are evaluated on densities that were converged without them. Whatever the cluster leaves out, such as most of a molecule's binding by dispersion, stays the hybrid's. As a test of the cut, the change from r²SCAN+rVV10 to HSE06-D3(BJ) in the barrier differs by 0.03 eV between cluster and slab, or 3% of that value. In six steps of deposition, ωB97M-V's values on a cluster lay a mean 0.07 eV (6%) from its values on the whole slab in our DFT code, mostly binding more, and 0.19 eV (25%) for one adsorption.", "zero_point_terms": "They are harmonic, from the vibrations of 13 atoms at and around the reacting bonds, with all the others held. DFT's are from central differences of 0.03 Å, which soften the turning of an X–H, so that a free H₂'s or HF's reads up to about 200i cm⁻¹. "}, "known_errors": ["Where 17 saddles from the same search were set against experiments, mostly for small molecules on silicon and metals, r²SCAN+rVV10's energy from the gas was off by 0.38 eV on average (70% of their mean size), and too low in 16. Against seven measured activation energies of eliminations from silanes, halodisilanes and germanes in the gas, r²SCAN+rVV10 with zero-point terms was off by 0.18 eV on average (8%), and missed our mark on the changes between like reactions (0.28 eV off, or about 100% of their mean size). On those molecules ωB97M-V (7%) and CCSD(T) (5%) met our marks. The highest step of one atom's removal didn't predict the measured activation energies of eight whole etches of Si and SiO₂, and missed our mark. Three of those, all by halogens or their atoms, had a stage for which no path to a stable product was found, and the other five were off by 0.8 eV on average (about 80%). These checks, and any counts of repeated searches, are from calculations in our DFT code, another code. The quickest 26 of 28 steps that were searched afresh in both codes had the same sort of outcome, though in one a search found only a part of the path. Their r²SCAN+rVV10 barriers and other energies differed by a mean 0.018 eV (under 2%), and by at most 0.05 eV but for two reaction energies (0.13 and 0.28 eV), whose searches probably found different products. The other 2 weren't compared.", "In a random 44 steps with a whole barrier, a harder search from another seed moved that by a mean 0.04 eV (3%), and lowered no highest saddle by over 0.05 eV, but in two it found only a barrier 0.3 or 0.5 eV (5 or 48%) higher. Of eight with a partial or stray path, it lowered one by 1.05 eV (75% of those barriers' mean). Of 11 with no barrier, it gave a saddle in one. ", "Energies are electronic ones, extrapolated to no smearing, with no zero-point, thermal or entropy terms and no spin–orbit coupling. They hold for this slab and coverage, and the slab's size wasn't varied for this case."], "doubts": ["Some of these results are doubtful; see the notes after them."], "reacting_bonds": {"mechanism_searched": "The reacting Si atom gains F, and the Ge atom from which it parts gains H. The proton goes by way of H₂O, which takes it and gives up one of its own.", "site_and_mechanism": "by a relay", "bonds_to_form": ["Si72–F76", "O78–H77", "Ge46–H79"], "bonds_to_break": ["F76–H77", "O78–H79", "Si72–Ge46"]}, "outcome": "Two saddles were found on the path.", "values": [{"quantity": "barrier", "definition": "The energy of saddle 2 less that of the adsorbed complex. It's the path's largest rise from a minimum to a later saddle. The path itself starts 0.09 eV above the latter, and no barrier between those two was calculated.", "eV": {"r²SCAN+rVV10": 1.0, "HSE06-D3(BJ)": 1.26, "rev-vdW-DF2": 1.04, "RPBE": 1.4, "ωB97M-V on a cluster": 1.27}, "agreement": "The slab's 3 methods with dispersion span 0.26 eV, or 26% of r²SCAN+rVV10's value.", "zero_point_term_to_add_eV": {"r²SCAN+rVV10": -0.11}}, {"quantity": "saddle's energy from the gas", "definition": "The energy of saddle 2 less that of the reactants apart. It's negative where the saddle lies below the gas's level.", "eV": {"r²SCAN+rVV10": 0.14, "HSE06-D3(BJ)": 0.51, "rev-vdW-DF2": 0.29, "RPBE": 1.2, "ωB97M-V on a cluster": 0.56}, "agreement": "The slab's 3 methods with dispersion agree on the sign, and span 0.37 eV, or 264% of r²SCAN+rVV10's value. RPBE, without dispersion, has the same sign as r²SCAN+rVV10.", "zero_point_term_to_add_eV": {"r²SCAN+rVV10": 0.06}}, {"quantity": "reverse barrier", "definition": "The energy of saddle 2 less that of the path's end. It's the largest such rise on the way back from the path's end.", "eV": {"r²SCAN+rVV10": 1.71, "HSE06-D3(BJ)": 1.82, "rev-vdW-DF2": 1.59, "RPBE": 2.23, "ωB97M-V on a cluster": 2.05}, "agreement": "The slab's 3 methods with dispersion span 0.23 eV, or 13% of r²SCAN+rVV10's value.", "zero_point_term_to_add_eV": {"r²SCAN+rVV10": -0.01}}, {"quantity": "adsorption energy", "definition": "The energy of the adsorbed complex less that of the reactants apart. It's negative where the gas binds, before it reacts. Only places near the reacting sites were searched.", "eV": {"r²SCAN+rVV10": -0.86, "HSE06-D3(BJ)": -0.75, "rev-vdW-DF2": -0.75, "RPBE": -0.2, "ωB97M-V on a cluster": -0.71}, "agreement": "The slab's 3 methods with dispersion agree on the sign, and span 0.11 eV, or 13% of r²SCAN+rVV10's value. RPBE, without dispersion, has the same sign as r²SCAN+rVV10.", "zero_point_term_to_add_eV": {"r²SCAN+rVV10": 0.17}}, {"quantity": "reaction energy", "definition": "The energy of the products apart less that of the reactants apart. It's negative where the step releases energy. The surface after was relaxed from this path's end, and may not be in its lowest form.", "eV": {"r²SCAN+rVV10": -1.12, "HSE06-D3(BJ)": -0.87, "rev-vdW-DF2": -0.92, "RPBE": -1.13, "ωB97M-V on a cluster": -1.04}, "agreement": "The slab's 3 methods with dispersion agree on the sign, and span 0.25 eV, or 22% of r²SCAN+rVV10's value. RPBE, without dispersion, has the same sign as r²SCAN+rVV10.", "zero_point_term_to_add_eV": {"r²SCAN+rVV10": 0.02}}, {"quantity": "reaction energy before anything leaves", "definition": "The energy of the path's end less that of the reactants apart.", "eV": {"r²SCAN+rVV10": -1.57, "HSE06-D3(BJ)": -1.31, "rev-vdW-DF2": -1.3, "RPBE": -1.03, "ωB97M-V on a cluster": -1.49}, "agreement": "The slab's 3 methods with dispersion agree on the sign, and span 0.27 eV, or 17% of r²SCAN+rVV10's value. RPBE, without dispersion, has the same sign as r²SCAN+rVV10.", "zero_point_term_to_add_eV": {"r²SCAN+rVV10": 0.08}}, {"quantity": "desorption energy of what leaves", "definition": "The energy of the products apart less that of the path's end. It includes the surface's relaxation afterwards, and no barrier to it was searched for.", "eV": {"r²SCAN+rVV10": 0.45, "HSE06-D3(BJ)": 0.44, "rev-vdW-DF2": 0.38, "RPBE": -0.1, "ωB97M-V on a cluster": 0.45}, "agreement": "The slab's 3 methods with dispersion agree on the sign, and span 0.07 eV, or 16% of r²SCAN+rVV10's value. RPBE, without dispersion, has the opposite sign to r²SCAN+rVV10.", "zero_point_term_to_add_eV": {"r²SCAN+rVV10": -0.06}}], "rate_constants": {"about": "log₁₀ of rates in s⁻¹ over one saddle at one site, by harmonic transition-state theory. Each takes its method's energies, and r²SCAN+rVV10's quantum vibrations of the atoms that the zero-point terms cover, with those under 50 cm⁻¹ raised to that. The spread is that of the methods with dispersion. It isn't the whole error, since tunnelling, other paths, anharmonic motion and the other atoms' entropy are left out. None is given where a barrier is too low for the theory, or from a molecule that the method binds by under 3kT. They haven't been checked against measurements, and aren't rates of growth or etching.", "tables": [{"of": "From the adsorbed complex over saddle 2. The molecule can desorb instead, so this doesn't rank gases by how readily they react.", "rates": [{"celsius": 25, "log10_per_second": {"r²SCAN+rVV10": -3.7, "HSE06-D3(BJ)": -8.1, "rev-vdW-DF2": -4.5, "RPBE": null, "ωB97M-V on a cluster": -8.4}, "spread_in_decades": 4.7}, {"celsius": 250, "log10_per_second": {"r²SCAN+rVV10": 2.5, "HSE06-D3(BJ)": 0.0, "rev-vdW-DF2": 2.1, "RPBE": null, "ωB97M-V on a cluster": -0.2}, "spread_in_decades": 2.7}, {"celsius": 600, "log10_per_second": {"r²SCAN+rVV10": 5.8, "HSE06-D3(BJ)": 4.3, "rev-vdW-DF2": 5.5, "RPBE": null, "ωB97M-V on a cluster": 4.2}, "spread_in_decades": 1.6}]}, {"of": "Backwards from the path's end over saddle 2. The molecule can desorb instead, so this doesn't rank gases by how readily they react.", "rates": [{"celsius": 25, "log10_per_second": {"r²SCAN+rVV10": -18.2, "HSE06-D3(BJ)": -20.0, "rev-vdW-DF2": -16.1, "RPBE": null, "ωB97M-V on a cluster": -24.0}, "spread_in_decades": 7.9}, {"celsius": 250, "log10_per_second": {"r²SCAN+rVV10": -6.3, "HSE06-D3(BJ)": -7.3, "rev-vdW-DF2": -5.1, "RPBE": null, "ωB97M-V on a cluster": -9.6}, "spread_in_decades": 4.5}, {"celsius": 600, "log10_per_second": {"r²SCAN+rVV10": 0.0, "HSE06-D3(BJ)": -0.6, "rev-vdW-DF2": 0.7, "RPBE": null, "ωB97M-V on a cluster": -1.9}, "spread_in_decades": 2.6}]}]}, "notes": ["Where two minima follow each other on the path, the saddle between them wasn't located. They can differ in conformation or in bonding.", "A separate search over sites and conformers found no product of this equation alone that lies more than 0.05 eV below this path's."], "states": {"about": "All of these are r²SCAN+rVV10's, unless a key names another method. An atom's number is its place in the cell, and a bonded neighbour is any atom within about 1.3 times the sum of the covalent radii, which at a saddle can be a mere contact. Energies count from the surface before the step, with any arriving gas far away. An imaginary wavenumber is from DFT's curvature along a direction that the optimiser's model gave, so its size is roughly a lower limit. Stiff vibrations are the harmonic ones above 1300 cm⁻¹, of the atoms around the reacting bonds alone. A slab's gap and edges are those of the whole thin slab at its k-points, surface states and underside included, so they aren't the material's own. Those points omit Γ, so they can overstate even the slab's gap, and serve only to compare states. Where a molecule has no bound empty level, its LUMO is a state of its box. The dipole is the whole cell's, and is positive where its positive end is on top. Bader's charges are left out where their basins were doubtful, and on a slab with covalent bonds between like atoms, where their signs can mislead. Hirshfeld's are on another scale, and are usually several times smaller. ", "in_order": [{"state": "the surface before the step", "is": "a minimum", "lengths_Å": {"Si72–Ge46": 2.35}, "bonded_neighbours_Å": {"Ge46": "Si72 2.35, Ge39 2.44, Ge40 2.44, Ge37 2.44", "Si72": "F74 1.58, F75 1.58, F73 1.58, Ge46 2.35"}, "hirshfeld_charges_e": {"Ge46": -0.02, "Si72": 0.48}, "gap_eV": {"r²SCAN+rVV10": 1.49, "HSE06-D3(BJ)": 1.82}, "band_edges_from_the_vacuum_eV": {"r²SCAN+rVV10": {"highest_filled": -5.08, "lowest_empty": -3.59}, "HSE06-D3(BJ)": {"highest_filled": -5.27, "lowest_empty": -3.45}}, "dipole_e_Å": -0.27}, {"state": "the first arriving gas", "is": "a molecule of HF", "lengths_Å": {"F76–H77": 0.92}, "stiff_vibrations_per_cm": [4055], "bonded_neighbours_Å": {"F76": "H77 0.92", "H77": "F76 0.92"}, "hirshfeld_charges_e": {"F76": -0.22, "H77": 0.22}, "homo_lumo_gap_eV": {"r²SCAN+rVV10": 9.72, "HSE06-D3(BJ)": 10.73}}, {"state": "the second arriving gas", "is": "a molecule of H₂O", "lengths_Å": {"O78–H79": 0.96}, "stiff_vibrations_per_cm": [1629, 3778, 3882], "bonded_neighbours_Å": {"O78": "H79 0.96, H80 0.96", "H79": "O78 0.96"}, "hirshfeld_charges_e": {"O78": -0.31, "H79": 0.15}, "homo_lumo_gap_eV": {"r²SCAN+rVV10": 7.19, "HSE06-D3(BJ)": 7.95}}, {"state": "the adsorbed complex", "is": "a minimum off the path, the lowest that was found with the gas whole, which may lie at another site", "energy_eV": -0.86, "lengths_Å": {"O78–H77": 1.54, "F76–H77": 0.97, "O78–H79": 0.97, "H79–F74": 2.11, "H80–F73": 2.13}, "stiff_vibrations_per_cm": [1650, 3105, 3734, 3805], "bonded_neighbours_Å": {"F73": "Si72 1.60", "F74": "Si72 1.60", "F76": "H77 0.97", "H77": "F76 0.97", "O78": "H80 0.97, H79 0.97", "H79": "O78 0.97", "H80": "O78 0.97"}, "hirshfeld_charges_e": {"F73": -0.17, "F74": -0.17, "F76": -0.21, "H77": 0.12, "O78": -0.21, "H79": 0.16, "H80": 0.16}, "gap_eV": {"r²SCAN+rVV10": 1.49, "HSE06-D3(BJ)": 1.82}, "dipole_e_Å": -0.09}, {"state": "the path's start", "is": "a minimum", "energy_eV": -0.77, "lengths_Å": {"Si72–F76": 2.61, "O78–H77": 1.54, "Ge46–H79": 5.16, "F76–H77": 0.97, "O78–H79": 0.96, "Si72–Ge46": 2.37}}, {"state": "saddle 1", "is": "a saddle", "energy_eV": -0.09, "lengths_Å": {"Si72–F76": 1.74, "O78–H77": 1.04, "Ge46–H79": 4.42, "F76–H77": 1.42, "O78–H79": 1.02, "Si72–Ge46": 2.46}, "angles_deg": {"H77–F76–Si72": 105, "Ge46–Si72–F76": 85, "F76–H77–O78": 159, "H79–O78–H77": 104, "O78–H79–Ge46": 97, "Si72–Ge46–H79": 49}, "stiff_vibrations_per_cm": [1302, 1631, 1687, 2451, 2847, 3566], "bonded_neighbours_Å": {"Ge46": "Ge39 2.43, Ge40 2.45, Ge37 2.45, Si72 2.46", "Si72": "F74 1.61, F73 1.63, F75 1.66, F76 1.74, Ge46 2.46", "F76": "Si72 1.74", "H77": "O78 1.04", "O78": "H80 0.98, H79 1.02, H77 1.04", "H79": "O78 1.02"}, "hirshfeld_charges_e": {"Ge46": -0.02, "Si72": 0.46, "F76": -0.15, "H77": 0.15, "O78": -0.07, "H79": 0.15}, "gap_eV": {"r²SCAN+rVV10": 1.47, "HSE06-D3(BJ)": 1.81}, "dipole_e_Å": 0.12}, {"state": "intermediate 1", "is": "a minimum", "energy_eV": -0.62, "lengths_Å": {"Si72–F76": 1.59, "O78–H77": 0.96, "Ge46–H79": 5.08, "F76–H77": 2.54, "O78–H79": 0.96, "Si72–Ge46": 2.37}, "other_bonds_since_the_reactants": "F75–H80 formed, and Si72–F75 and O78–H80 parted"}, {"state": "intermediate 2", "is": "a minimum", "energy_eV": -0.47, "lengths_Å": {"Si72–F76": 1.65, "O78–H77": 1.0, "Ge46–H79": 4.07, "F76–H77": 4.59, "O78–H79": 0.99, "Si72–Ge46": 2.4}}, {"state": "saddle 2", "is": "a saddle", "energy_eV": 0.14, "lengths_Å": {"Si72–F76": 1.63, "O78–H77": 0.99, "Ge46–H79": 1.91, "F76–H77": 3.61, "O78–H79": 1.21, "Si72–Ge46": 2.67}, "angles_deg": {"H77–F76–Si72": 83, "Ge46–Si72–F76": 79, "F76–H77–O78": 67, "H79–O78–H77": 108, "O78–H79–Ge46": 163, "Si72–Ge46–H79": 58}, "imaginary_wavenumber_per_cm": 665, "stiff_vibrations_per_cm": [1403, 1561, 3214, 3553], "bonded_neighbours_Å": {"Ge46": "H79 1.91, Ge37 2.45, Ge40 2.45, Ge39 2.48, Si72 2.67", "Si72": "F74 1.59, F75 1.62, F73 1.63, F76 1.63, Ge46 2.67", "F76": "Si72 1.63", "H77": "O78 0.99", "O78": "H80 0.98, H77 0.99, H79 1.21", "H79": "O78 1.21, Ge46 1.91"}, "hirshfeld_charges_e": {"Ge46": -0.02, "Si72": 0.5, "F76": -0.2, "H77": 0.15, "O78": -0.11, "H79": 0.06}, "gap_eV": {"r²SCAN+rVV10": 1.5, "HSE06-D3(BJ)": 1.83}, "dipole_e_Å": -0.08}, {"state": "the path's end", "is": "a minimum", "energy_eV": -1.57, "lengths_Å": {"Si72–F76": 1.56, "O78–H77": 0.96, "Ge46–H79": 1.54, "F76–H77": 2.98, "O78–H79": 2.64, "Si72–Ge46": 4.64}, "stiff_vibrations_per_cm": [1617, 2086, 3743, 3850], "bonded_neighbours_Å": {"Ge46": "H79 1.54, Ge39 2.44, Ge37 2.44, Ge40 2.44", "Si72": "F73 1.56, F75 1.56, F76 1.56, F74 1.57", "F76": "Si72 1.56", "H77": "O78 0.96", "O78": "H80 0.96, H77 0.96", "H79": "Ge46 1.54"}, "hirshfeld_charges_e": {"Ge46": 0.05, "Si72": 0.66, "F76": -0.16, "H77": 0.14, "O78": -0.26, "H79": -0.06}, "gap_eV": {"r²SCAN+rVV10": 1.49, "HSE06-D3(BJ)": 1.82}, "dipole_e_Å": -0.05}, {"state": "the surface after the step", "is": "a minimum", "lengths_Å": {"Ge46–H79": 1.54}, "stiff_vibrations_per_cm": [2037], "bonded_neighbours_Å": {"Ge46": "H79 1.54, Ge40 2.44, Ge39 2.44, Ge37 2.44", "H79": "Ge46 1.54"}, "hirshfeld_charges_e": {"Ge46": 0.05, "H79": -0.06}, "gap_eV": {"r²SCAN+rVV10": 1.49, "HSE06-D3(BJ)": 1.82}, "band_edges_from_the_vacuum_eV": {"r²SCAN+rVV10": {"highest_filled": -4.69, "lowest_empty": -3.2}, "HSE06-D3(BJ)": {"highest_filled": -4.87, "lowest_empty": -3.05}}, "dipole_e_Å": 0.0}, {"state": "the first leaving gas", "is": "a molecule of H₂O", "lengths_Å": {"O78–H77": 0.96}, "stiff_vibrations_per_cm": [1630, 3777, 3881], "bonded_neighbours_Å": {"H77": "O78 0.96", "O78": "H80 0.96, H77 0.96"}, "hirshfeld_charges_e": {"H77": 0.15, "O78": -0.31}, "homo_lumo_gap_eV": {"r²SCAN+rVV10": 7.2, "HSE06-D3(BJ)": 7.96}}, {"state": "the second leaving gas", "is": "a molecule of SiF₄", "lengths_Å": {"Si72–F76": 1.56}, "bonded_neighbours_Å": {"Si72": "F75 1.56, F74 1.56, F73 1.56, F76 1.56", "F76": "Si72 1.56"}, "hirshfeld_charges_e": {"Si72": 0.7, "F76": -0.17}, "homo_lumo_gap_eV": {"r²SCAN+rVV10": 10.5, "HSE06-D3(BJ)": 11.51}}]}, "structures": {"about": "Positions in Å of the reacting groups and the atoms that hold them, with the vacuum along +z. The minima and saddles are r²SCAN+rVV10's. The slab is periodic in its plane, so two bonded atoms may be printed a cell apart.", "the path's start": "Ge37 2.00 8.07 14.05; Ge39 4.00 4.62 14.06; Ge40 6.02 8.09 14.13; Ge46 4.00 6.93 14.88; Si72 3.55 6.68 17.19; F73 2.95 7.96 17.93; F74 2.29 5.69 17.20; F75 4.61 5.96 18.10; F76 5.50 8.39 17.45; H77 5.06 9.20 17.77; O78 4.24 10.41 18.23; H79 4.41 11.21 17.73; H80 3.32 10.17 18.04", "saddle 1": "Ge37 2.04 8.02 14.08; Ge39 4.00 4.63 14.09; Ge40 5.97 8.06 14.09; Ge46 4.02 6.89 14.99; Si72 3.78 7.09 17.43; F73 2.27 7.69 17.33; F74 3.92 5.50 17.68; F75 3.87 7.42 19.05; F76 4.85 8.45 17.26; H77 4.17 9.53 17.90; O78 3.39 10.08 18.32; H79 2.76 10.27 17.55; H80 2.96 9.40 18.88", "saddle 2": "Ge37 2.00 8.06 14.07; Ge39 4.01 4.62 14.11; Ge40 6.00 8.03 14.05; Ge46 4.00 6.95 14.96; Si72 4.03 5.86 17.39; F73 2.43 5.94 17.12; F74 4.04 4.33 17.82; F75 4.07 6.80 18.71; F76 5.63 5.94 17.07; H77 5.00 9.49 17.01; O78 4.22 8.95 17.30; H79 4.11 8.02 16.54; H80 4.40 8.51 18.15", "the path's end": "Ge37 2.00 8.08 14.05; Ge39 4.00 4.61 14.07; Ge40 6.01 8.07 14.05; Ge46 4.00 6.93 14.83; Si72 5.33 5.37 19.00; F73 3.86 5.52 18.51; F74 5.55 3.86 19.34; F75 5.60 6.17 20.31; F76 6.36 5.72 17.87; H77 5.40 8.53 17.66; O78 5.06 8.13 18.47; H79 3.99 6.94 16.37; H80 5.36 8.69 19.18"}, "notes_on_the_results": {"doubts": ["By intermediate 1, F75–H80 formed, and Si72–F75 and O78–H80 parted too. The equation doesn't show that, and the energies include it."]}, "run_times": ["relaxations with the learned potential PET-MAD and D3(BJ) (75 atoms): 38 s on 8 vCPUs (AMD EPYC).", "search for the step's paths with the learned potential PET-MAD and D3(BJ) (80 atoms): 2,198 s on 16 vCPUs (AMD EPYC).", "starts for a second search with the learned potential PET-MAD and D3(BJ) (80 atoms): 230 s on 8 vCPUs (AMD EPYC).", "searches for saddles and their ends with a learned potential, and not DFT (80 atoms): 195 s on one shared H100.", "single points on a second search's paths with the learned potential PET-MAD and D3(BJ) (80 atoms): 50 s on 4 vCPUs (Intel Xeon).", "search for the lowest product with the learned potential PET-MAD and D3(BJ), 2 runs (77 to 80 atoms): 71 to 76 s each on 16 vCPUs (AMD EPYC, Intel Xeon).", "first guesses at the step's saddles with the learned potential PET-MAD and D3(BJ) (77 atoms): 313 s on 16 vCPUs (AMD EPYC).", "relaxations with a learned potential, and not DFT (72 atoms): 12 s on one shared H100.", "checks of the proposed structures with the learned potential PET-MAD and D3(BJ) (77 atoms): 35 s on 8 vCPUs (AMD EPYC).", "single points of a molecule or a capped cluster in HSE06-D3(BJ), ωB97M-V, r²SCAN+rVV10, in a triple-zeta basis, in PySCF, 5 runs (17 to 22 atoms): 120 to 218 s each on 16 vCPUs (AMD EPYC, Intel Xeon).", "single points of a molecule or a capped cluster in HSE06-D3(BJ), ωB97M-V, r²SCAN+rVV10, in a triple-zeta basis, in PySCF, 5 runs (2 to 14 atoms): 10 to 113 s each on 8 vCPUs (AMD EPYC, Intel Xeon)."]}